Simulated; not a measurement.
{"formula": "BeCdSn2P4", "space_group": "I-4", "property": "Raman spectrum", "method": {"name": "harmonic modes at Γ, from force constants, Born charges and Raman tensors by perturbation theory in r²SCAN, with Placzek's formula for a powder's areas at 532 nm and 300 K, off resonance", "program": "The DFT code, with our own scripts for the modes, their symmetries and their areas", "known_error": "In our tests on 40 insulators, half of 110 measured Raman lines were met within 1.4%, and nine in ten within 7%; the line of largest area was the one that is measured strongest in 8 of 10 crystals (whose spectra we took from memory), and no efficiency was set against a measured one."}, "notes": ["Strongest means of largest area. Widths aren't calculated, and a narrow line may stand taller.", "Only a few kinds of bond are examined in naming a mode's motion, so it may also stretch others.", "The values leave out spin–orbit coupling.", "The remaining notes are on the crystal's structure and ground state.", "The gap in r²SCAN is typically 20 to 30% too narrow, by our tests."], "caution": "Some of these results are doubtful; see the notes after them.", "structure": {"cell": {"a": 5.638, "c": 11.347}, "sites": [["Be", "2a", 0, 0, 0], ["Cd", "2c", 0, 0.5, 0.25], ["Sn", "2b", 0, 0, 0.5], ["Sn", "2d", 0, 0.5, 0.75], ["P", "8g", 0.2232, 0.2279, 0.8858]], "relaxed_in": "r²SCAN", "starting_structure": "a calculated one from the Open Quantum Materials Database"}, "values": {"lines_allowed_by_symmetry": 15, "strongest_line_cm-1": 291, "strongest_line_percent_of_area": 36, "strongest_line_efficiency_1e-9_per_cm_per_sr": 9300, "total_efficiency_1e-9_per_cm_per_sr": 26000, "lines": [{"frequency_cm-1": 82, "symmetry": "E", "area_percent_of_strongest": 4, "kinetic_energy_and_motion": "Sn 43%, Cd 39%, P 16%"}, {"frequency_cm-1": 88, "symmetry": "B", "area_percent_of_strongest": "<1", "kinetic_energy_and_motion": "Cd 58%, Sn 33%"}, {"frequency_cm-1": 117, "symmetry": "E", "area_percent_of_strongest": 20, "kinetic_energy_and_motion": "Sn 61%, Cd 25%"}, {"frequency_cm-1": 131, "symmetry": "B", "area_percent_of_strongest": 15, "kinetic_energy_and_motion": "Sn 77%, P 16%"}, {"frequency_cm-1": 248, "symmetry": "E", "area_percent_of_strongest": 15, "kinetic_energy_and_motion": "P 60%, Sn 18%"}, {"frequency_cm-1": 255, "symmetry": "B", "area_percent_of_strongest": 5, "kinetic_energy_and_motion": "P 55%, Sn 21%"}, {"frequency_cm-1": 291, "symmetry": "A", "area_percent_of_strongest": 100, "kinetic_energy_and_motion": "P 100%; stretches Be–P symmetrically"}, {"frequency_cm-1": 304, "symmetry": "A", "area_percent_of_strongest": 10, "kinetic_energy_and_motion": "P 100%; turns BeP₄ groups"}, {"frequency_cm-1": 305, "symmetry": "E", "area_percent_of_strongest": 9, "kinetic_energy_and_motion": "P 82%; stretches Sn–P and Cd–P"}, {"frequency_cm-1": 321, "symmetry": "B", "area_percent_of_strongest": 24, "kinetic_energy_and_motion": "P 88%; bends BeP₄ groups"}, {"frequency_cm-1": 332, "symmetry": "E", "area_percent_of_strongest": 19, "kinetic_energy_and_motion": "P 85%; stretches Sn–P"}, {"frequency_cm-1": 336, "symmetry": "A", "area_percent_of_strongest": 22, "kinetic_energy_and_motion": "P 100%; stretches Sn–P"}, {"frequency_cm-1": 360, "symmetry": "B", "area_percent_of_strongest": 10, "kinetic_energy_and_motion": "P 88%; bends BeP₄ groups"}, {"frequency_cm-1": 478, "symmetry": "E", "area_percent_of_strongest": 21, "kinetic_energy_and_motion": "Be 82%, P 18%; stretches Be–P antisymmetrically"}, {"frequency_cm-1": 517, "symmetry": "B", "area_percent_of_strongest": 5, "kinetic_energy_and_motion": "Be 82%, P 18%; stretches Be–P antisymmetrically"}], "optical_modes_by_where_symmetry_allows_them": {"Raman": "3A", "Raman and infrared": "6B + 6E"}, "mean_electronic_permittivity": 10.34}, "ground_state": {"method": "r²SCAN", "program": "dft", "energy_above_hull_meV_per_atom": 28, "magnetic_order": "none"}, "notes_on_the_results": {"notes": ["In the vibration at 291 cm⁻¹, with the largest move of an atom taken as 0.1 Å, the first-order changes of length include +0.08 Å for Be–P (2.22 Å long) and −0.09 to 0.00 Å for Sn–P (2.51 to 2.54 Å long, and changing most at 2.54).", "With a least direct gap of only 1.18 eV in r²SCAN, the Raman strengths are rough, and in our test a gap of 1.2 eV gave ZnO the wrong strongest line. They grow fast as a gap narrows, so any error in the gap shows in them, and a laser of 2.33 eV that is near the real gap, or above it, gives other strengths, by resonance.", "Polar modes are given at their transverse frequencies, with only the Raman area that is scattered within about 15 cm⁻¹ of those. Their longitudinal and oblique waves scatter at other frequencies, up to 528 cm⁻¹, and are left out of the lines, the total and the shares.", "A separate calculation of its harmonic spectrum, by frozen waves, found no imaginary mode at its own wavevectors."]}, "run_times": {"this_property": ["r²SCAN DFPT Γ-point phonons, permittivity and Born charges with their ground state (8 atoms, 128 k-points, 432-point k-mesh for the density and further k-points of its own for the field's response): 75 s on 16 vCPUs (AMD EPYC).", "r²SCAN DFPT Raman tensors and χ⁽²⁾ with their ground state (8 atoms, 4×4×4 k-mesh, 9×9×9 k-mesh for the density and further k-points of its own for the field's response): 14 min on 16 vCPUs (AMD EPYC).", "Together these used 4.1 vCPU-hours."]}}